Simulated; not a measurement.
{"formula": "BiCuOTe", "space_group": "P4/nmm", "property": "electronic permittivity and Born charges", "method": {"name": "HSE06 perturbation theory, with the ions held, on the structure from r²SCAN", "program": "dft", "known_error": "In our tests of HSE06 on 19 crystals without moments, the electronic permittivity was typically 2% from the measured one, and at worst 35% too low."}, "notes": ["The indices and the reflectance, at normal incidence, hold well below the gap and above the vibrations, and the polarisability is by Clausius and Mossotti's relation. A single permittivity is a mean over directions, and the single index and the reflectance follow from the mean electronic permittivity. The principal indices are listed lowest first, and the birefringence is their spread.", "Tensors have x along a and y in the plane of a and b, and a Born tensor is that of the atom at its site's listed position, with a row for each direction of the field.", "The structure's stability wasn't tested in HSE06.", "The remaining notes are on the crystal's structure and ground state.", "r²SCAN puts Cu's and Ag's filled d levels too high, so such a compound's gap is typically 0.6 to 1.1 eV too narrow, and can close."], "caution": "Some of these results are doubtful; see the notes after them.", "values": {"electronic_permittivity": 13.5, "refractive_index": 3.68, "principal_refractive_indices": [3.505, 3.762, 3.762], "birefringence": 0.257, "reflectance_below_the_gap": 0.328, "electronic_polarisability_Å3_per_formula_unit": 15.1, "electronic_permittivity_tensor": [[14.2, 0, 0], [0, 14.2, 0], [0, 0, 12.3]], "born_charges_e": [{"site": "Bi", "mean": 6.59, "tensor": [[6.74, 0, 0], [0, 6.74, 0], [0, 0, 6.31]]}, {"site": "Cu", "mean": 1.16, "tensor": [[1.11, 0, 0], [0, 1.11, 0], [0, 0, 1.27]]}, {"site": "O", "mean": -4.63, "tensor": [[-4.59, 0, 0], [0, -4.59, 0], [0, 0, -4.71]]}, {"site": "Te", "mean": -3.13, "tensor": [[-3.26, 0, 0], [0, -3.26, 0], [0, 0, -2.87]]}]}, "structure": {"origin_choice": 2, "cell": {"a": 4.026, "c": 9.644}, "sites": [["Bi", "2c", 0.25, 0.25, 0.3741], ["Cu", "2a", 0.75, 0.25, 0], ["O", "2b", 0.75, 0.25, 0.5], ["Te", "2c", 0.25, 0.25, 0.8219]], "relaxed_in": "r²SCAN", "starting_structure": "a calculated one from the Materials Project"}, "ground_state": {"method": "r²SCAN", "program": "dft", "energy_above_hull_meV_per_atom": 24, "magnetic_order": "none"}, "notes_on_the_results": {"notes": ["Where the gap without exact exchange is narrow or closed, as it is here, HSE06's electronic permittivity can be far off. In our test on PbS, as HSE06 relaxed it, it was 24% too low.", "Spin–orbit coupling closes the gap in r²SCAN, so these values, which leave it out, may be far off."]}, "run_times": {"this_property": ["HSE06 single point (8 atoms, 64 k-points): 14 s on 16 vCPUs (AMD EPYC).", "HSE06 DFPT permittivity and Born charges with their ground state (8 atoms, 64 k-points): 6.4 min on 16 vCPUs (AMD EPYC).", "HSE06 DFPT permittivity and Born charges with their ground state (8 atoms, 216 k-points, 1,296-point k-mesh for the field's response in a reduced basis, 3,328-point k-mesh for the sum of the electric susceptibility, 3×3×3 k-mesh for the exact exchange in that response): 45 min on 32 vCPUs (Intel Xeon).", "Together these used 26 vCPU-hours."]}}